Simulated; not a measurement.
{"formula": "CmSi3N5", "space_group": "P2_12_12_1", "property": "band gap", "method": {"name": "HSE06, without phonons or spin–orbit coupling, but for the values that name the coupling", "program": "dft", "known_error": "We have no test on such magnets, and in our tests on four magnetic dioxides of actinides HSE06 missed the measured gap by 0.3 eV on average."}, "notes": ["That is with the moments along c, and is only an estimate, since a magnet's band edges may be other states in the two methods.", "Coordinates of k are in the reciprocal axes of the conventional cell.", "The remaining notes are on the crystal's structure and ground state.", "Nearly all the compounds of Cm from which the hull is built are copies of like elements' compounds, so a missing competing phase is likelier than usual.", "r²SCAN can choose the wrong magnetic order, or give one to a crystal that really has none."], "caution": "The crystal's structure or ground state is in some doubt; see the notes after the results.", "values": {"band_gap_eV": 4.85, "gap_type": "direct", "valence_top_at": "Γ", "conduction_bottom_at": "Γ", "least_direct_gap_eV": 4.85, "band_gap_with_spin_orbit_eV": 4.73}, "structure": {"cell": {"a": 4.759, "b": 7.798, "c": 11.202}, "sites": [["Cm", "4a", -0.0003, 0.058, 0.3268], ["Si", "4a", 0.0204, 0.6624, 0.8377], ["Si", "4a", 0.0125, 0.7929, 0.5829], ["Si", "4a", 0.0289, 0.966, 0.0406], ["N", "4a", 0.0552, 0.8432, 0.9186], ["N", "4a", 0.1742, 0.8874, 0.1688], ["N", "4a", 0.174, 0.7069, 0.7033], ["N", "4a", 0.191, 0.4807, 0.9047], ["N", "4a", 0.2123, 0.148, 0.987]], "relaxed_in": "r²SCAN", "starting_structure": "a guess, made by putting other elements into another crystal's structure, with its cell estimated from like compounds, by learned potentials and a fit to DFT's volumes"}, "ground_state": {"method": "r²SCAN", "program": "dft", "energy_above_hull_meV_per_atom": 14, "band_gap_eV": 3.34, "band_gap_with_spin_orbit_eV": 3.22, "magnetic_order": "antiferromagnetic", "kind_of_order_is_decided_in_this_method": false}, "notes_on_the_results": {"notes": ["The conduction bands are as low at the zone-boundary point k = (0, 0.5, 0), to within 0.01 eV.", "The gap with spin–orbit coupling is HSE06's, less the 0.12 eV that the coupling takes from the gap in r²SCAN on this structure.", "The remaining notes are on the crystal's structure and ground state.", "The magnetic order is undecided, since the lowest states are too close to rank with confidence.", "The gap depends on the order: in r²SCAN and on the same k-points, another state, with a net moment of 3.5 μB per formula unit, has a gap that is 0.13 eV narrower."]}, "run_times": {"this_property": ["HSE06 single point with band energies (36 atoms, 18 k-points, bands at 7 k-points, spin-polarised): 5.8 min on 16 vCPUs (AMD EPYC)."]}}